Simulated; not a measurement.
{"formula": "NaSnF5", "space_group": "C2/c", "property": "effective masses", "method": {"name": "r²SCAN without spin–orbit coupling or phonons, as the bare bands' conductivity masses, averaged over each edge's carriers at 300 K", "program": "The DFT code and BoltzTraP2 26.3.1", "known_error": "We have no test on bands as narrow as its holes', whose masses depend strongly on the functional, and whose real carriers often hop as small polarons, while in our tests the electrons' masses of 12 semiconductors were 8% off HSE06's."}, "notes": ["A carrier's mass is the harmonic mean over directions.", "The distance to the next band is the least at one k-point, among the states within 0.1 eV of the edge.", "A density-of-states mass gives the effective density of states at 300 K, and can lie under the conductivity mass where a band isn't parabolic.", "The remaining notes are on the crystal's structure and ground state.", "The gap of a halide in r²SCAN is typically 25 to 35% too narrow, by our tests."], "values": {"electron_mass_mₑ": 0.73, "electron_masses_by_direction_mₑ": {"along c": 0.65, "along b": 0.75, "normal to the bc plane": 0.83}, "electron_density_of_states_mass_mₑ": 0.72, "effective_density_of_conduction_states_at_300_K_per_cm3": 1.5e+19, "conduction_bottom_at": "Γ", "distance_to_the_next_conduction_band_eV": 2.17, "hole_mass_mₑ": 11, "hole_masses_by_direction_mₑ": {"at 11° from the normal to the bc plane": 6.6, "along b": 11, "at 11° from c": 35}, "hole_density_of_states_mass_mₑ": 9.5, "effective_density_of_valence_states_at_300_K_per_cm3": 7.3e+20, "valence_top_at": "Γ", "distance_to_the_next_valence_band_eV": 0.0}, "structure": {"cell": {"a": 9.179, "b": 6.64, "c": 7.994, "beta": 116.06}, "sites": [["Na", "4e", 0, 0.4789, 0.25], ["Sn", "4a", 0, 0, 0], ["F", "4e", 0, 0.0719, 0.25], ["F", "8f", 0.0214, 0.288, 0.9718], ["F", "8f", 0.2328, 0.0308, 0.6229]], "relaxed_in": "r²SCAN", "starting_structure": "a calculated one from the Alexandria database"}, "ground_state": {"method": "r²SCAN", "program": "dft", "energy_above_hull_meV_per_atom": 0, "magnetic_order": "none"}, "run_times": {"this_property": ["r²SCAN single point with band energies, 5 runs (14 atoms, 48 k-points): from 6 s (bands at 78 k-points) to 10 s (bands at 320 k-points) on 16 vCPUs (AMD EPYC), summing to 40 s.", "BoltzTraP2, band interpolation and Boltzmann transport (14 atoms, 5 bands, 525 irreducible k-points): 7 s on 4 vCPUs (AMD EPYC).", "Together these used 11 vCPU-minutes."]}}